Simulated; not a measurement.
{"formula": "Mg2Si", "space_group": "Pnma", "property": "electric field gradients and quadrupole couplings", "method": {"name": "r²SCAN", "program": "dft", "known_error": "In our tests on 74 crystals, 83 quadrupole couplings of various elements lay typically 10% from the measured ones, and within 25% four times in five, though small ones can be far off."}, "notes": ["The gradients are for atoms at rest. Vzz is the tensor's principal value of largest size. A coupling is the size of eQVzz/h, for the isotope's tabulated quadrupole moment Q (Stone, IAEA, INDC(NDS)-0833, 2021). A site's number counts its element's sites in the structure's order."], "caution": "Some of these results are doubtful; see the notes after them.", "structure": {"cell": {"a": 6.993, "b": 4.197, "c": 7.992}, "sites": [["Mg", "4c", 0.0315, 0.25, 0.1661], ["Mg", "4c", 0.1402, 0.25, 0.5612], ["Si", "4c", 0.253, 0.25, 0.8759]], "relaxed_in": "r²SCAN", "starting_structure": "a calculated one from the Open Quantum Materials Database"}, "values": {"sites": {"Mg1": {"Vzz_1e21_V_per_m2": -0.26, "asymmetry": 0.82, "Vzz_axis": "at 17° to its shortest bond (to Si)", "isotope": "25Mg", "quadrupole_coupling_size_MHz": 1.27, "highest_NQR_line_MHz": 0.345}, "Mg2": {"Vzz_1e21_V_per_m2": -0.47, "asymmetry": 0.63, "Vzz_axis": "at 12° to its shortest bond (to Si)", "isotope": "25Mg", "quadrupole_coupling_size_MHz": 2.28, "highest_NQR_line_MHz": 0.642}, "Si": {"Vzz_1e21_V_per_m2": 0.97, "asymmetry": 0.3}}}, "ground_state": {"method": "r²SCAN", "program": "dft", "energy_above_hull_meV_per_atom": 89, "magnetic_order": "none"}, "notes_on_the_results": {"notes": ["At Si, a coarser mesh of k-points may change the gradient by up to a quarter, or by 0.04 × 10²¹ V/m² where it is small.", "Where the asymmetry is near 1, Vzz's sign and axis say little.", "The remaining notes are on the crystal's structure and ground state.", "The crystal lies 89 meV per atom above another structure of this formula, a measured one (COD 1537740) in space group Fm-3m."]}, "run_times": {"this_property": ["r²SCAN single point with electric field gradients, 2 runs (12 atoms): 5 s (400 k-points) and 6 s (792 k-points) on 16 vCPUs (AMD EPYC)."]}}